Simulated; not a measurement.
{"formula": "La3YRu8P8", "space_group": "P4/mmm", "property": "relaxed structure and formation energy", "method": {"name": "r²SCAN", "program": "dft", "known_error": "On compounds other than oxides and halides in our tests, it missed measured formation enthalpies by 0.06 eV per atom and volumes by 1.6% on average. Its competing phases and elements may have used any of our builds. Put on one zero, their energies agreed within 0.13 meV per atom in nine of ten, but about one magnetic run in fifty ended in another state."}, "notes": ["A learned potential took the relaxation's first steps, and DFT finished it. No distortion of lower symmetry was looked for, except any that an order of spins or orbitals brings, so the crystal may be unstable against one.", "The hull is built from a list of measured and predicted phases of these elements, in the same method. Most of those were relaxed by a learned potential and then loosely by DFT, which in a few left the potential's cell as it was.", "In our tests the cohesive energies of 22 transition metals missed by 0.4 eV per atom on average, and a compound carries its elements' errors in proportion.", "The states at the Fermi level are averaged over about 0.1 eV.", "A label such as La1 counts that element's sites, in the structure's order.", "Our list of phases has no other structure of this formula, so none was compared."], "structure": {"cell": {"a": 4.026, "c": 21.266}, "sites": [["La", "1a", 0, 0, 0], ["La", "2h", 0.5, 0.5, 0.2591], ["Y", "1b", 0, 0, 0.5], ["Ru", "4i", 0, 0.5, 0.129], ["Ru", "4i", 0, 0.5, 0.388], ["P", "2g", 0, 0, 0.183], ["P", "2g", 0, 0, 0.3328], ["P", "2h", 0.5, 0.5, 0.0752], ["P", "2h", 0.5, 0.5, 0.4425]], "relaxed_in": "r²SCAN", "before_relaxation": {"source": "a guess, made by putting other elements into another crystal's structure, and relaxing or resizing it with learned potentials", "space_group": "P4/mmm", "cell": {"a": 4.011, "c": 21.706}, "sites": [["La", "1a", 0, 0, 0], ["La", "2h", 0.5, 0.5, 0.2587], ["Y", "1b", 0, 0, 0.5], ["Ru", "4i", 0, 0.5, 0.1293], ["Ru", "4i", 0, 0.5, 0.3887], ["P", "2g", 0, 0, 0.1817], ["P", "2g", 0, 0, 0.3364], ["P", "2h", 0.5, 0.5, 0.077], ["P", "2h", 0.5, 0.5, 0.4429]]}}, "values": {"formation_energy_eV_per_atom": -1.152, "energy_above_hull_meV_per_atom": 0, "cohesive_energy_eV_per_atom": 5.82, "band_gap_eV": 0.0, "states_at_fermi_level_per_eV_per_atom": 0.44, "unenhanced_sommerfeld_coefficient_mJ_per_K2_per_mol_of_atoms": 1.04, "density_g_per_cm3": 7.52, "volume_Å3_per_atom": 17.24, "magnetic_order": "none", "dimensions_of_bonding": 3, "is_polar": false, "nearest_neighbours_Å": {"Ru–P": 2.32, "Y–P": 3.1, "La–P": 3.25}, "neighbours": {"La1 and La2": "8 P at 3.25 to 3.27 Å, 8 Ru at 3.40 to 3.42 Å and 4 La at 4.03 Å [distorted LaP₈ cube; 2 more P at 3.89 to 3.91 Å]", "Y": "8 P at 3.10 Å and 8 Ru at 3.12 Å [2 more P at 3.56 Å]", "Ru1": "4 P at 2.32 Å, 4 Ru at 2.85 Å and 4 La (2 at 3.40 and 2 at 3.42 Å) [RuP₄ tetrahedron, angles 104 to 121°]", "Ru2": "4 P (2 at 2.32 and 2 at 2.33 Å), 4 Ru at 2.85 Å, 2 Y at 3.12 Å and 2 La at 3.40 Å [RuP₄ tetrahedron, angles 105 to 120°]", "P1, P2 and P3": "4 Ru at 2.32 to 2.33 Å and 4 La at 3.25 to 3.27 Å", "P4": "4 Ru at 2.32 Å, 1 P at 2.45 Å and 4 Y at 3.10 Å"}, "lowest_mixture_of_other_formulas": [{"formula": "LaRu2P2", "space_group": "I4/mmm", "share_of_atoms": 0.5, "formation_energy_eV_per_atom": -1.155, "structure_is_from": "the Materials Project"}, {"formula": "LaYRu4P4", "space_group": "P4/mmm", "share_of_atoms": 0.5, "formation_energy_eV_per_atom": -1.147, "structure_is_by_analogy": true}], "energy_above_that_mixture_meV_per_atom": -1}, "notes_on_the_results": {"notes": ["Through its 8 P, each La shares faces with 4 La, edges with 4 La and 8 Ru, and corners with 16 Ru. Through its 8 P, Y shares faces with 4 Y, edges with 4 Y and 8 Ru, and corners with 16 Ru. Through its 4 P, Ru1 shares edges with 4 La and 4 Ru, and corners with 8 La and 4 Ru (Ru–P–Ru 121°). Through its 4 P, Ru2 shares edges with 2 La, 2 Y and 4 Ru, and corners with 4 La, 4 Y and 4 Ru (Ru–P–Ru 119 to 120°).", "The formation energy is relative to double hcp La, hcp Y (ferromagnetic in r²SCAN, unlike the real metal; the moments lower that metal by about 40 meV per Y atom), hcp Ru and black P (measured enthalpies usually start from red P or else from white P, which lies higher).", "The relaxed crystal is itself among the listed phases, one built by analogy with a form of La₃PrCo₈P₈.", "No lower state came from starting with parallel or opposed spins."]}, "run_times": {"relaxation_and_ground_state": ["The learned potential PET-MAD, first guess at the structure, which DFT may not use (20 atoms): 17 s on 4 vCPUs (AMD EPYC).", "r²SCAN single point, 9 runs (20 atoms): from 16 s (100 k-points, light settings) to 35 s (98 k-points, spin-polarised, light settings) on 4 vCPUs (AMD EPYC), summing to 3.9 min.", "r²SCAN single point, 4 runs: from 12 s (20 atoms, 288 k-points) to 34 s (40 atoms, 64 k-points, spin-polarised, light settings) on 16 vCPUs (AMD EPYC), summing to 99 s.", "r²SCAN relaxation (20 atoms, 128 k-points, 6 steps): 13 s on 16 vCPUs (AMD EPYC).", "r²SCAN single point with band energies (20 atoms, 128 k-points, bands at 77 k-points): 18 s on 16 vCPUs (AMD EPYC).", "Together these used 51 vCPU-minutes."]}}